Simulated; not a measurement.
{"formula": "InPuBr5", "space_group": "P-1", "property": "band gap", "method": {"name": "HSE06, without phonons or spin–orbit coupling", "program": "dft", "known_error": "We have no test on such magnets, and in our tests on four magnetic dioxides of actinides HSE06 missed the measured gap by 0.3 eV on average."}, "notes": ["Whether the gap is direct is judged in the zone of the magnetic cell, which is twice as large as the crystal's primitive cell and folds its bands.", "HSE06 with spin–orbit coupling isn't set up here for magnets.", "Spin–orbit coupling, which is left out, splits a partly filled f shell, and may change this gap markedly.", "The remaining notes are on the crystal's structure and ground state.", "A partly filled 5f shell has several states in r²SCAN, and a calculation can end in one that is up to 0.1 eV per atom above the lowest, with another gap and another ranking of the magnetic orders. An order of the 5f electrons can distort a crystal far more here than it really does: in our tests it strained a cubic one by 3.5%.", "r²SCAN puts the filled 5f levels of plutonium too high and the empty ones too low, so the real gap may be much wider than r²SCAN's, as it was by 1.5 to 2 eV in our tests of three dioxides.", "r²SCAN+rVV10 can choose the wrong magnetic order, or give one to a crystal that really has none."], "caution": "The crystal's structure or ground state is in some doubt; see the notes after the results.", "structure": {"cell": {"a": 6.831, "b": 7.07, "c": 10.422, "alpha": 98.91, "beta": 108.28, "gamma": 92.38}, "sites": [["In", "2i", 0.4185, 0.4773, 0.2949], ["Pu", "1a", 0, 0, 0], ["Pu", "1b", 0, 0, 0.5], ["Br", "2i", 0.0263, 0.1913, 0.2757], ["Br", "2i", 0.1916, 0.6954, 0.1121], ["Br", "2i", 0.2216, 0.3282, 0.6976], ["Br", "2i", 0.3533, 0.7778, 0.516], ["Br", "2i", 0.4033, 0.2059, 0.0737]], "relaxed_in": "r²SCAN+rVV10", "starting_structure": "a guess, made by putting other elements into a known structure and scaling its cell"}, "values": {"band_gap_eV": 0.43, "gap_type": "direct", "least_direct_gap_eV": 0.43, "band_gap_with_spin_orbit_eV": null}, "ground_state": {"method": "r²SCAN+rVV10", "program": "dft", "energy_above_hull_meV_per_atom": 159, "band_gap_eV": 0.09, "band_gap_with_spin_orbit_eV": 0.0, "magnetic_order": "antiferromagnetic", "kind_of_order_is_decided_in_this_method": false}, "notes_on_the_results": {"notes": ["The remaining notes are on the crystal's structure and ground state.", "The crystal's relaxation began in space group C2/c with 14 atoms in the primitive cell, and didn't keep that symmetry.", "The ground state's moments on plutonium are the spins alone, without the orbital moments that spin–orbit coupling brings. The real moments on plutonium, and their order, may be quite different, or they may vanish.", "The magnetic order is undecided, since the lowest states are too close to rank with confidence.", "Against the structure on which the magnetic orders were first compared, the lowest one's relaxation strains the crystal by up to 6.8% and shifts atoms by up to 0.99 Å."]}, "run_times": {"this_property": ["HSE06 single point with band energies, 3 runs (28 atoms, 6 k-points, spin-polarised): from 22 min (bands at 7 k-points) to 32 min (bands at 9 k-points) on 32 vCPUs (AMD EPYC), summing to 78 min.", "PBEsol+U single point, 2 runs (28 atoms, 4 k-points, spin-polarised): 28 s to 2.8 min each on 4 vCPUs (AMD EPYC).", "PBEsol+U search for the lowest filling of the orbitals (28 atoms, 4 k-points, spin-polarised, light settings): 8.2 min on 4 vCPUs (AMD EPYC).", "Together these used 42 vCPU-hours."]}}